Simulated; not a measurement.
{"material": "Si₀.₄₀₆₂₅Ge₀.₅₉₃₇₅/Si on Si(001)", "family": "junctions of silicon, germanium and tin", "design": {"substrate": "Si", "face": "001", "first": "Si0.40625Ge0.59375", "second": "Si"}, "junction": "Si₀.₄₀₆₂₅Ge₀.₅₉₃₇₅/Si on Si(001)", "substrate": "Si", "face": "001", "method": "VASP. Each layer is strained to the substrate's lattice and relaxed in r²SCAN+rVV10. Its band edges are HSE06's, plus the shift that spin–orbit coupling gives the valence edge in r²SCAN. A superlattice of the two, relaxed in r²SCAN, lines them up. An alloy's conduction edge is the centre of its lowest unfolded valley. Its valence edge comes from the centre of its cell's three top levels, split again by the standard three-band formula, with its parents' calculated splitting under this strain and the cell's own strength of spin–orbit coupling.", "check_against_measurements": {"summary": "Against 19 measured junctions on (001), the barrier for holes missed by 0.10 eV on average, which passed narrowly. Most were measured by only one laboratory each, 17 have pure silicon as one side, and only three differ in tin, by up to 10%. The four barriers for electrons all join silicon to alloys with at most 35% germanium, so those in germanium-rich or tin alloys are unchecked, as are junctions of germanium with its tin alloys, the (110) face and the gaps.", "properties": {"barrier for holes": {"bar": "met", "least_change_taken_as_resolved": "0.2 eV"}, "barrier for electrons": {"bar": "missed, with only four measured junctions against the six needed, though those were 0.05 eV off on average", "least_change_taken_as_resolved": "0.2 eV"}}}, "limits": "The atoms are at rest and the interfaces abrupt. Each layer is taken as coherent and uniform, whether or not it could be grown so. This method's gaps are mostly too small, by up to about 0.3 eV in cubic III–V compounds, 0.5 in cubic II–VI ones and 0.9 in ZnO, so it can close a narrow gap that is really open. Against the centre of the top levels in cells of 256 atoms, in r²SCAN without spin–orbit coupling, an alloy's valence edge was mostly within 0.04 eV, but up to 0.12 too low in alloys of very unlike anions, whose highest, partly localised level lay up to 0.18 above it. The small cell also mixes the valleys, so the conduction edge can lie 0.3 eV above the cell's lowest level, and is then uncertain by about 0.1.", "definition": "A barrier is the step in energy that a carrier meets in passing from the first layer into the second, as the mean of the superlattice's two interfaces. For electrons it is the second layer's conduction edge less the first's, and for holes the first layer's valence edge less the second's.", "barriers_eV": {"HSE06": {"electrons": -0.21, "holes": 0.568}, "HSE06 with spin–orbit coupling": {"electrons": -0.21, "holes": 0.619}}, "alignment_as_calculated": "of type II, with electrons in the second layer and holes in the first, whose edges lie 0.50 eV apart", "first_layer": {"material": "Si0.40625Ge0.59375", "cell": "one special quasirandom structure of 32 atoms", "unstrained_a_by_Vegards_law_A": 5.561, "mean_strain_in_plane_percent": -2.32, "strain_along_growth_axis_percent": 1.48, "mean_tensile_stress_in_plane_GPa": -3.8, "mean_bond_lengths_A": {"Ge–Ge": 2.416, "Si–Ge": 2.373, "Si–Si": 2.342}, "band_gap_eV": {"HSE06": 0.78, "HSE06 with spin–orbit coupling": 0.713}, "HSE06_valleys_above_conduction_edge_eV": {"Δ": [0.0, 0.0, 0.33], "X": [0.15, 0.14, 0.42], "L": [0.51, 0.53, 0.53, 0.53], "Γ": [1.61]}, "splitting_of_top_two_valence_bands_from_its_parents_under_this_strain_eV": 0.105, "small_cells_own_highest_level_above_the_valence_edge_eV": 0.003, "structure_before_relaxing": {"cell_A": [[7.682, 0.0, 0.0], [0.0, 7.682, 0.0], [0.0, 0.0, 11.37]], "symbols": ["Si", "Si", "Ge", "Ge", "Ge", "Si", "Si", "Ge", "Ge", "Ge", "Ge", "Ge", "Ge", "Si", "Ge", "Ge", "Si", "Ge", "Si", "Ge", "Ge", "Si", "Ge", "Si", "Si", "Ge", "Ge", "Si", "Ge", "Ge", "Si", "Si"], "positions_A": [[0.0, 0.0, 0.711], [1.92, 0.0, 2.132], [1.92, 1.92, 3.553], [0.0, 1.92, 4.974], [0.0, 0.0, 6.396], [1.92, 0.0, 7.817], [1.92, 1.92, 9.238], [0.0, 1.92, 10.659], [0.0, 3.841, 0.711], [1.92, 3.841, 2.132], [1.92, 5.762, 3.553], [0.0, 5.762, 4.974], [0.0, 3.841, 6.396], [1.92, 3.841, 7.817], [1.92, 5.762, 9.238], [0.0, 5.762, 10.659], [3.841, 0.0, 0.711], [5.762, 0.0, 2.132], [5.762, 1.92, 3.553], [3.841, 1.92, 4.974], [3.841, 0.0, 6.396], [5.762, 0.0, 7.817], [5.762, 1.92, 9.238], [3.841, 1.92, 10.659], [3.841, 3.841, 0.711], [5.762, 3.841, 2.132], [5.762, 5.762, 3.553], [3.841, 5.762, 4.974], [3.841, 3.841, 6.396], [5.762, 3.841, 7.817], [5.762, 5.762, 9.238], [3.841, 5.762, 10.659]]}, "structure_after_relaxing": {"cell_A": [[7.682, 0.0, 0.0], [0.0, 7.682, 0.0], [0.0, 0.0, 11.286]], "symbols": ["Si", "Si", "Ge", "Ge", "Ge", "Si", "Si", "Ge", "Ge", "Ge", "Ge", "Ge", "Ge", "Si", "Ge", "Ge", "Si", "Ge", "Si", "Ge", "Ge", "Si", "Ge", "Si", "Si", "Ge", "Ge", "Si", "Ge", "Ge", "Si", "Si"], "positions_A": [[0.024, -0.001, 0.719], [1.932, -0.008, 2.062], [1.927, 1.886, 3.486], [-0.023, 1.912, 4.922], [-0.003, 0.004, 6.411], [1.936, 0.024, 7.786], [1.956, 1.916, 9.161], [0.034, 1.887, 10.569], [-0.005, 3.842, 0.695], [1.959, 3.85, 2.084], [1.955, 5.797, 3.511], [0.012, 5.769, 4.946], [0.027, 3.835, 6.382], [1.934, 3.816, 7.79], [1.951, 5.764, 9.164], [-0.022, 5.796, 10.573], [3.818, 0.003, 0.673], [5.752, 0.025, 2.083], [5.753, 1.914, 3.515], [3.862, 1.908, 4.926], [3.843, -0.022, 6.376], [5.745, -0.026, 7.791], [5.728, 1.888, 9.188], [3.81, 1.914, 10.591], [3.845, 3.839, 0.648], [5.722, 3.815, 2.107], [5.728, 5.766, 3.539], [3.829, 5.774, 4.95], [3.814, 3.862, 6.346], [5.75, 3.87, 7.797], [5.732, 5.794, 9.192], [3.86, 5.77, 10.595]]}}, "second_layer": {"material": "Si", "cell": "four atoms", "unstrained_a_by_Vegards_law_A": 5.432, "mean_strain_in_plane_percent": 0.0, "strain_along_growth_axis_percent": 0.0, "mean_tensile_stress_in_plane_GPa": 0.0, "mean_bond_lengths_A": {"Si–Si": 2.352}, "band_gap_eV": {"HSE06": 1.138, "HSE06 with spin–orbit coupling": 1.123}, "HSE06_valleys_above_conduction_edge_eV": {"Δ": [-0.0, -0.0, 0.0], "X": [0.15, 0.15, 0.15], "L": [1.1, 1.1, 1.1, 1.1], "Γ": [2.18]}, "r2SCAN_splitting_of_top_two_valence_bands_eV": 0.0, "structure_before_relaxing": {"cell_A": [[3.841, 0.0, 0.0], [0.0, 3.841, 0.0], [0.0, 0.0, 5.432]], "symbols": ["Si", "Si", "Si", "Si"], "positions_A": [[0.0, 0.0, 0.679], [1.92, 0.0, 2.037], [1.92, 1.92, 3.395], [0.0, 1.92, 4.753]]}, "structure_after_relaxing": {"cell_A": [[3.841, 0.0, 0.0], [0.0, 3.841, 0.0], [0.0, 0.0, 5.432]], "symbols": ["Si", "Si", "Si", "Si"], "positions_A": [[0.0, 0.0, 0.679], [1.92, 0.0, 2.037], [1.92, 1.92, 3.395], [0.0, 1.92, 4.753]]}}, "superlattice_before_relaxing": {"cell_A": [[7.682, 0.0, 0.0], [0.0, 7.682, 0.0], [0.0, 0.0, 33.225]], "symbols": ["Si", "Si", "Ge", "Ge", "Ge", "Si", "Si", "Ge", "Ge", "Ge", "Ge", "Ge", "Ge", "Si", "Ge", "Ge", "Si", "Ge", "Si", "Ge", "Ge", "Si", "Ge", "Si", "Si", "Ge", "Ge", "Si", "Ge", "Ge", "Si", "Si", "Si", "Si", "Ge", "Ge", "Ge", "Ge", "Ge", "Ge", "Si", "Ge", "Si", "Ge", "Si", "Ge", "Ge", "Si", "Si", "Si", "Si", "Si", "Si", "Si", "Si", "Si", "Si", "Si", "Si", "Si", "Si", "Si", "Si", "Si", "Si", "Si", "Si", "Si", "Si", "Si", "Si", "Si", "Si", "Si", "Si", "Si", "Si", "Si", "Si", "Si", "Si", "Si", "Si", "Si", "Si", "Si", "Si", "Si", "Si", "Si", "Si", "Si", "Si", "Si", "Si", "Si"], "positions_A": [[0.024, 7.681, 0.719], [1.932, 7.674, 2.062], [1.927, 1.886, 3.486], [7.659, 1.912, 4.922], [7.679, 0.004, 6.411], [1.936, 0.024, 7.786], [1.956, 1.916, 9.161], [0.034, 1.887, 10.569], [7.677, 3.842, 0.695], [1.959, 3.85, 2.084], [1.955, 5.797, 3.511], [0.012, 5.769, 4.946], [0.027, 3.835, 6.382], [1.934, 3.816, 7.79], [1.951, 5.764, 9.164], [7.66, 5.796, 10.573], [3.818, 0.003, 0.673], [5.752, 0.025, 2.083], [5.753, 1.914, 3.515], [3.862, 1.908, 4.926], [3.843, 7.66, 6.376], [5.745, 7.656, 7.791], [5.728, 1.888, 9.188], [3.81, 1.914, 10.591], [3.845, 3.839, 0.648], [5.722, 3.815, 2.107], [5.728, 5.766, 3.539], [3.829, 5.774, 4.95], [3.814, 3.862, 6.346], [5.75, 3.87, 7.797], [5.732, 5.794, 9.192], [3.86, 5.77, 10.595], [0.024, 7.681, 12.005], [1.932, 7.674, 13.348], [1.927, 1.886, 14.772], [7.659, 1.912, 16.208], [7.677, 3.842, 11.981], [1.959, 3.85, 13.37], [1.955, 5.797, 14.797], [0.012, 5.769, 16.232], [3.818, 0.003, 11.96], [5.752, 0.025, 13.369], [5.753, 1.914, 14.801], [3.862, 1.908, 16.213], [3.845, 3.839, 11.934], [5.722, 3.815, 13.393], [5.728, 5.766, 14.825], [3.829, 5.774, 16.236], [0.0, 0.0, 17.608], [1.92, 0.0, 18.966], [1.92, 1.92, 20.324], [0.0, 1.92, 21.682], [0.0, 0.0, 23.04], [1.92, 0.0, 24.398], [1.92, 1.92, 25.756], [0.0, 1.92, 27.114], [0.0, 0.0, 28.472], [1.92, 0.0, 29.83], [1.92, 1.92, 31.188], [0.0, 1.92, 32.546], [0.0, 3.841, 17.608], [1.92, 3.841, 18.966], [1.92, 5.762, 20.324], [0.0, 5.762, 21.682], [0.0, 3.841, 23.04], [1.92, 3.841, 24.398], [1.92, 5.762, 25.756], [0.0, 5.762, 27.114], [0.0, 3.841, 28.472], [1.92, 3.841, 29.83], [1.92, 5.762, 31.188], [0.0, 5.762, 32.546], [3.841, 0.0, 17.608], [5.762, 0.0, 18.966], [5.762, 1.92, 20.324], [3.841, 1.92, 21.682], [3.841, 0.0, 23.04], [5.762, 0.0, 24.398], [5.762, 1.92, 25.756], [3.841, 1.92, 27.114], [3.841, 0.0, 28.472], [5.762, 0.0, 29.83], [5.762, 1.92, 31.188], [3.841, 1.92, 32.546], [3.841, 3.841, 17.608], [5.762, 3.841, 18.966], [5.762, 5.762, 20.324], [3.841, 5.762, 21.682], [3.841, 3.841, 23.04], [5.762, 3.841, 24.398], [5.762, 5.762, 25.756], [3.841, 5.762, 27.114], [3.841, 3.841, 28.472], [5.762, 3.841, 29.83], [5.762, 5.762, 31.188], [3.841, 5.762, 32.546]]}, "superlattice_after_relaxing": {"cell_A": [[7.682, 0.0, 0.0], [0.0, 7.682, 0.0], [0.0, 0.0, 33.225]], "symbols": ["Si", "Si", "Ge", "Ge", "Ge", "Si", "Si", "Ge", "Ge", "Ge", "Ge", "Ge", "Ge", "Si", "Ge", "Ge", "Si", "Ge", "Si", "Ge", "Ge", "Si", "Ge", "Si", "Si", "Ge", "Ge", "Si", "Ge", "Ge", "Si", "Si", "Si", "Si", "Ge", "Ge", "Ge", "Ge", "Ge", "Ge", "Si", "Ge", "Si", "Ge", "Si", "Ge", "Ge", "Si", "Si", "Si", "Si", "Si", "Si", "Si", "Si", "Si", "Si", "Si", "Si", "Si", "Si", "Si", "Si", "Si", "Si", "Si", "Si", "Si", "Si", "Si", "Si", "Si", "Si", "Si", "Si", "Si", "Si", "Si", "Si", "Si", "Si", "Si", "Si", "Si", "Si", "Si", "Si", "Si", "Si", "Si", "Si", "Si", "Si", "Si", "Si", "Si"], "positions_A": [[0.018, 7.679, 0.688], [1.923, 7.678, 2.048], [1.923, 1.882, 3.485], [7.658, 1.91, 4.924], [7.679, 0.004, 6.414], [1.938, 0.024, 7.787], [1.957, 1.916, 9.162], [0.037, 1.886, 10.57], [7.677, 3.843, 0.671], [1.952, 3.844, 2.082], [1.951, 5.8, 3.501], [0.015, 5.769, 4.948], [0.029, 3.834, 6.384], [1.935, 3.815, 7.791], [1.952, 5.764, 9.165], [7.661, 5.798, 10.575], [3.824, 0.003, 0.681], [5.76, 0.018, 2.082], [5.758, 1.913, 3.509], [3.864, 1.907, 4.921], [3.843, 7.66, 6.374], [5.744, 7.655, 7.792], [5.727, 1.886, 9.19], [3.809, 1.913, 10.592], [3.846, 3.837, 0.661], [5.73, 3.82, 2.107], [5.732, 5.767, 3.543], [3.827, 5.774, 4.946], [3.813, 3.862, 6.344], [5.749, 3.87, 7.798], [5.731, 5.795, 9.194], [3.86, 5.771, 10.595], [0.026, 7.682, 12.009], [1.934, 7.672, 13.356], [1.93, 1.892, 14.773], [7.66, 1.917, 16.21], [7.677, 3.842, 11.982], [1.962, 3.853, 13.369], [1.959, 5.793, 14.807], [0.002, 5.765, 16.234], [3.816, 0.003, 11.961], [5.749, 0.027, 13.368], [5.75, 1.914, 14.803], [3.86, 1.911, 16.229], [3.845, 3.839, 11.931], [5.719, 3.814, 13.393], [5.724, 5.767, 14.82], [3.839, 5.772, 16.254], [-0.004, 0.005, 17.63], [1.92, 0.003, 18.975], [1.922, 1.922, 20.33], [-0.001, 1.922, 21.684], [-0.0, 0.001, 23.041], [1.92, 0.0, 24.399], [1.92, 1.922, 25.755], [-0.0, 1.922, 27.113], [0.001, -0.0, 28.467], [1.923, -0.001, 29.82], [1.921, 1.916, 31.177], [0.003, 1.892, 32.53], [0.001, 3.836, 17.621], [1.923, 3.839, 18.969], [1.919, 5.761, 20.327], [0.001, 5.761, 21.687], [0.0, 3.84, 23.042], [1.92, 3.841, 24.399], [1.92, 5.761, 25.755], [-0.001, 5.761, 27.112], [-0.001, 3.841, 28.472], [1.92, 3.842, 29.827], [1.923, 5.765, 31.183], [-0.003, 5.789, 32.528], [3.844, -0.018, 17.627], [5.76, -0.003, 18.981], [5.759, 1.924, 20.327], [3.841, 1.922, 21.687], [3.841, 0.0, 23.042], [5.762, 0.0, 24.398], [5.762, 1.921, 25.755], [3.841, 1.923, 27.111], [3.84, 0.0, 28.462], [5.759, 0.001, 29.817], [5.761, 1.911, 31.183], [3.838, 1.915, 32.539], [3.839, 3.86, 17.608], [5.758, 3.845, 18.967], [5.762, 5.759, 20.333], [3.839, 5.761, 21.686], [3.84, 3.842, 23.043], [5.762, 3.841, 24.398], [5.762, 5.761, 25.755], [3.841, 5.76, 27.111], [3.842, 3.841, 28.472], [5.762, 3.84, 29.833], [5.759, 5.771, 31.179], [3.844, 5.766, 32.546]]}, "run_times": ["r²SCAN+rVV10 relaxation of a strained layer in VASP, 2 runs (4 to 32 atoms): 43 to 1,162 s each on 16 vCPUs (AMD EPYC).", "r²SCAN and HSE06 levels of a strained layer in VASP, 2 runs (4 to 32 atoms): 32 to 2,318 s each on 16 vCPUs (AMD EPYC, Intel Xeon).", "r²SCAN levels of a strained layer, without and with spin–orbit coupling, in VASP, 2 runs (4 to 32 atoms): 29 to 654 s each on 16 vCPUs (Intel Xeon).", "r²SCAN relaxation of the superlattice in VASP (96 atoms): 512 s on 60 vCPUs (Intel Xeon)."]}